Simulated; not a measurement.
{"property": "adsorption energy", "adsorbate": "butanal", "adsorbate_name": "butanal", "adsorbate_formula": "C4H8O", "surface": "bare TiN(100)", "series": ["Adsorption of aldehydes and ketones on bare TiN(100), changing the groups on the carbonyl", "Adsorption of butanal on the metals, nitrides and oxides that meet in selective deposition, changing the surface"], "definition": "The energy of the slab with one adsorbate, less those of the relaxed clean slab and the free adsorbate, so that a negative one means binding. It has no zero-point, thermal or spin–orbit term.", "method": "Plane-wave PAW DFT, with a dipole correction and Gaussian smearing of 0.2 eV, extrapolated to none. r²SCAN+rVV10 relaxed the slabs at a cutoff of 570 eV with a shifted 2×2 mesh, and their energies are single points with a Γ-centred 3×3 mesh. rev-vdW-DF2 and vdW-DF2 each relaxed the lowest structure and its references again, with no search of its own (so a looser form may be lower in it) and with the slab scaled to its own lattice, at 510 eV (570 for vdW-DF2). The free adsorbate is in a box, at Γ with 0.01 eV of smearing, relaxed from a conformer that the learned potential OrbMol chose. The DFT code's cutoffs are the middle of a smooth edge, and its single points have its search for lower electronic states. The slab's runs have no spin.", "slab": "The slab was cut from the bulk crystal, with 4 atomic layers. The lowest 2 are held at the bulk's places. Its cell has 52 Ti and 52 N, and one adsorbate on one side, which is 0.86 per nm².", "search": "The learned potential PET-MAD with D3 and another learned potential proposed poses from 240 starts and 48 further moves. DFT took a few steps in 10 trials, and went on to relax 4. The search was for the whole molecule, and didn't look for its reactions, whose products may lie much lower. Starts were put in contact, so a barrier may lie between the gas and a structure here.", "known_errors": "Against 5 measured energies of small molecules on RuO₂, IrO₂ and TiN, r²SCAN+rVV10 failed our check. It missed them by 0.47 eV on average (41% of their mean), mostly binding too strongly. The other methods' errors in the energies were 31% in rev-vdW-DF2, 17% in vdW-DF2 and 36% in RPBE. Against the RPA on its own structures, on Cu, Ru, Mo and TiN, r²SCAN+rVV10 bound molecules more strongly by 0.42 eV on average (44%, in 38 cases), and atoms and radicals by 0.45 eV (12%, in 17). rev-vdW-DF2 did so by 21% and 13%. In 70 random cases, two searches that were at least as thorough as this one differed by over 0.05 eV in five (by up to 1.2 eV, or about 50%), and in a sixth only one of them found a minimum with the molecule whole. So a lower structure is missed in a few per cent or more. In 25 cases, 1.3 to 2 times the area moved the energy by 0.02 eV on average (1%), and 0.19 at most. On ten metallic faces two more held layers moved CO's and O's energies by 0.06 eV on average (2%), and by 0.13 at most. ", "adsorption_energy_eV": {"r²SCAN+rVV10": -1.6, "rev-vdW-DF2": -1.2, "vdW-DF2": -1.17}, "agreement": "The 3 functionals agree on the sign. They span 0.43 eV, or 27% of r²SCAN+rVV10's value.", "log10_of_the_desorption_rate_per_s": {"about": "Only an estimate, which takes the binding energy for the barrier. Its prefactor of 1e16 per second is assumed, and could be off by two or three powers of ten. Each 0.1 eV of error in the energy is about another, and r²SCAN+rVV10 mostly binds too strongly, so the true rate is probably higher, and may lie outside the range. A reaction may come first.", "150 °C": {"r²SCAN+rVV10": -3, "range_over_the_functionals": [-3, 2]}, "300 °C": {"r²SCAN+rVV10": 2, "range_over_the_functionals": [2, 6]}}, "in_r²SCAN+rVV10": {"geometry": {"about": "A bond here is a distance within 0.4 Å of the sum of two covalent radii, or 0.3 Å with H.", "binding": "Its O is bonded to 1 Ti of the surface; 1 of its C is bonded to 1 Ti of the surface.", "bonds_to_the_surface": {"adsorbate O (which had bonds to 1 C) to surface Ti (which had 5 N among its neighbours)": {"ang": [1.83], "bond_index_ICOBI": [1.03]}, "adsorbate C (which had bonds to 1 C, 1 H and 1 O) to surface Ti (which had 5 N among its neighbours)": {"ang": [2.26], "bond_index_ICOBI": [0.63]}}, "height_of_its_lowest_O_over_the_outermost_N_and_Ti_ang": 1.98, "its_most_changed_bonds_free_and_adsorbed_ang": {"C–O": [[1.204, 1.431]], "C–C": [[1.499, 1.52], [1.518, 1.525], [1.522, 1.521]], "C–H": [[1.093, 1.108], [1.115, 1.106], [1.09, 1.092], [1.099, 1.097]]}, "angles_free_and_adsorbed_deg": {"at its bonded C": [[114.9, 120.4, 124.7], [106.7, 107.8, 110.4]]}, "largest_move_in_the_slab_but_for_H_ang": {"Ti": 0.35}, "shortest_distance_to_its_periodic_images_ang": 6.36}, "parts_of_the_energy_eV": {"straining_the_slab": 1.26, "straining_the_adsorbate": 2.61, "between_its_periodic_images_without_the_slab": 0.0, "joining_the_two_in_those_shapes": -5.47}, "rVV10's_term_within_the_whole_eV": -0.39, "bader_charges_e": {"net_on_the_adsorbate's_atoms": -1.0, "at_its_closest_bonds_before_and_after": {"adsorbate O (which had bonds to 1 C)": [-1.17, -1.1], "adsorbate C (which had bonds to 1 C, 1 H and 1 O)": [1.07, 0.19], "surface Ti (which had 5 N among its neighbours)": [1.84, 2.04]}}, "dipole_of_the_free_adsorbate_debye": 2.65, "work_function_clean_and_covered_eV": [2.78, 3.2], "d_band_centre_of_the_clean_site_from_the_fermi_level_eV": {"Ti": 0.83}, "other_relaxed_structures": [{"binding": "Its O is bonded to 1 Ti of the surface; 1 of its C is bonded to 1 Ti of the surface.", "closest_bonds": ["adsorbate O (which had bonds to 1 C) to surface Ti (which had 5 N among its neighbours), 1.83 Å", "adsorbate C (which had bonds to 1 C, 1 H and 1 O) to surface Ti (which had 5 N among its neighbours), 2.25 Å"], "energy_from_the_same_zero_eV": -1.55}, {"binding": "Its O is bonded to 1 Ti of the surface; 1 of its C is bonded to 1 Ti of the surface.", "closest_bonds": ["adsorbate O (which had bonds to 1 C) to surface Ti (which had 5 N among its neighbours), 1.83 Å", "adsorbate C (which had bonds to 1 C, 1 H and 1 O) to surface Ti (which had 5 N among its neighbours), 2.24 Å"], "energy_from_the_same_zero_eV": -1.5}, {"binding": "Its O is bonded to 1 Ti of the surface; 1 of its C is bonded to 1 N and 1 Ti of the surface; 2 of its H are each bonded to 1 Ti of the surface.", "closest_bonds": ["adsorbate O (which had bonds to 1 C) to surface Ti (which had 5 N among its neighbours), 1.95 Å", "adsorbate C (which had bonds to 1 C, 1 H and 1 O) to surface N (which had bonds to 5 Ti), 1.50 Å"], "energy_from_the_same_zero_eV": -1.21}], "structure": {"about": "In Å, from the slab's nearest atom, with z along the outward normal.", "cell_ang": [[10.77, 0.0, 0.0], [0.0, 10.77, 0.0], [0.0, 0.0, 27.0]], "adsorbate": ["C 4.25 0.34 3.86", "C 3.35 0.64 2.67", "C 2.15 1.52 3.02", "C 1.11 1.70 1.93", "O 0.39 0.49 1.72", "H 5.11 -0.26 3.56", "H 3.70 -0.20 4.63", "H 4.63 1.26 4.30", "H 3.95 1.17 1.91", "H 2.99 -0.29 2.23", "H 2.51 2.52 3.32", "H 1.67 1.09 3.91", "H 0.38 2.45 2.28"], "nearest_atoms_of_the_slab": ["Ti 0.00 0.00 0.00", "Ti 1.64 2.46 -0.13", "Ti 4.13 0.80 -0.33", "N 2.09 0.37 -0.33", "N -0.47 2.08 -0.30", "N 3.71 2.88 -0.19", "Ti 2.47 -1.68 -0.36", "N 4.54 -1.27 -0.20", "N 6.20 1.22 -0.20", "N 0.40 -2.08 -0.20", "N -2.09 -0.43 -0.20", "N 1.22 4.54 -0.19", "Ti -0.85 4.14 -0.35", "Ti 5.79 3.29 -0.35", "Ti -2.51 1.64 -0.36"]}}, "as_the_other_functionals_relaxed_it": {"rev-vdW-DF2": {"lattice_longer_by_percent": 0.1, "bond_from_its_O_to_Ti_ang": 1.84}, "vdW-DF2": {"lattice_longer_by_percent": 2.5, "bond_from_its_O_to_Ti_ang": 1.85}}, "orbital_levels_from_the_vacuum_eV": {"about": "An empty level within 1.2 eV of the vacuum is left out.", "r²SCAN+rVV10": {"free_adsorbate": {"highest_filled": -6.1, "lowest_empty": -1.57}}}, "runs_below": "They are those on the slab with its adsorbate, and any that ran out of memory. The references' had like inputs, and are left out with their warnings. The first steps were stopped after six on purpose, which the DFT code can call a failure.", "run_times": ["relaxations with a learned potential, and not DFT (117 atoms): 31 s on one shared H100.", "search for poses with the learned potential PET-MAD-S 1.6.0 and D3 (117 atoms): 1,159 s on 16 vCPUs (AMD EPYC).", "r²SCAN+rVV10 first steps from several poses in the DFT code, 3 runs (117 atoms): 455 to 1,326 s each on 8 vCPUs (AMD EPYC).", "r²SCAN+rVV10 relaxation, 4 runs (117 atoms): 127 to 823 s each on 8 vCPUs (AMD EPYC).", "r²SCAN+rVV10 single point, 4 runs (117 atoms): 258 to 545 s each on 16 vCPUs (AMD EPYC).", "run in the DFT code that needed more memory: 362 s on 8 vCPUs (AMD EPYC).", "rev-vdW-DF2 relaxation (117 atoms): 258 s on 8 vCPUs (AMD EPYC).", "rev-vdW-DF2 single point (117 atoms): 83 s on 16 vCPUs (AMD EPYC).", "vdW-DF2 relaxation (117 atoms): 434 s on 8 vCPUs (AMD EPYC).", "vdW-DF2 single point (117 atoms): 120 s on 16 vCPUs (Intel Xeon)."]}